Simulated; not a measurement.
{"formula": "V4InAl", "space_group": "P4/mmm", "property": "magnetic ordering temperature, exchange couplings and magnons", "method": {"name": "r²SCAN linear response, with a classical Monte Carlo", "program": "The DFT code and UppASD 6.0.2"}, "notes": ["The spins are turned slightly, with all the electrons free to relax, and the energy is mapped on E = −Σ J e·e over pairs of unit vectors, so a positive J favours parallel spins.", "The model leaves out anisotropy, which can hold a collinear order against a small gain.", "The Curie–Weiss temperature is much rougher than an ordering temperature, and can have the wrong sign where couplings compete.", "A coupling's neighbours are the number of such pairs that an atom of its first site has, on average.", "An element's sites are numbered as they come in the structure.", "The remaining notes are on the crystal's structure and ground state.", "r²SCAN can give a metal moments that are too large, or that the real one lacks, and can choose the wrong order."], "caution": "Some of these results are doubtful; see the notes after them.", "values": {"neel_temperature_K": null, "mean_field_temperature_K": null, "curie_weiss_temperature_K": -130, "model_keeps_the_order": false, "magnon_bandwidth_meV": null, "mean_spins_with_what_they_induce_μB": {"V1": 1.22, "V2": 1.52}, "chief_couplings": [{"pair": "V1–V2", "distance_Å": 2.55, "neighbours": 4, "spins": "opposed", "J_meV": -23.0}, {"pair": "V1–V2", "distance_Å": 4.81, "neighbours": 4, "spins": "parallel", "J_meV": 16.0}, {"pair": "V1–V2", "distance_Å": 5.17, "neighbours": 8, "spins": "opposed", "J_meV": 5.1}, {"pair": "V1–V1", "distance_Å": 3.06, "neighbours": 1, "spins": "opposed", "J_meV": 27.7}, {"pair": "V1–V1", "distance_Å": 3.18, "neighbours": 4, "spins": "parallel", "J_meV": 0.27}, {"pair": "V1–V1", "distance_Å": 4.5, "neighbours": 4, "spins": "parallel", "J_meV": -17.3}, {"pair": "V1–V1", "distance_Å": 5.45, "neighbours": 4, "spins": "opposed", "J_meV": -15.8}, {"pair": "V2–V2", "distance_Å": 3.18, "neighbours": 4, "spins": "parallel", "J_meV": 5.6}, {"pair": "V2–V2", "distance_Å": 3.59, "neighbours": 1, "spins": "opposed", "J_meV": -6.7}, {"pair": "V2–V2", "distance_Å": 4.5, "neighbours": 4, "spins": "parallel", "J_meV": -7.8}]}, "structure": {"cell": {"a": 3.183, "c": 9.036}, "sites": [["V", "2g", 0, 0, 0.3304], ["V", "2h", 0.5, 0.5, 0.1986], ["In", "1a", 0, 0, 0], ["Al", "1d", 0.5, 0.5, 0.5]], "relaxed_in": "r²SCAN", "starting_structure": "a calculated one from the Open Quantum Materials Database"}, "ground_state": {"method": "r²SCAN", "program": "dft", "energy_above_hull_meV_per_atom": 86, "magnetic_order": "antiferromagnetic"}, "notes_on_the_results": {"notes": ["The state that began with all its spins parallel has lost its moments, and lies 11 meV per spin above this order in r²SCAN, which is far less than parallel spins do in the model. So its spins don't follow the model, and none of these values can be relied on.", "In this calculation it is a metal.", "All of one atom's couplings add up to: V1 +46.3, V2 +47.2 meV. In such a sum each counts as positive where it favours this order. The model fades them out between 12 and 24 Å, and each sum is of the faded ones, though the chief couplings are given whole. Couplings that aren't listed change these sums markedly. In the model, parallel spins lie 41 meV per spin above this order, with the structure held.", "Cooled in UppASD, the model ends in a spiral or canted state, 75 meV per spin below this order. That gain is 76.3% of the cooled state's energy. In that state the V1–V2 pairs at 2.55 Å that are opposed in this order have a mean cosine of +0.14, and the V1–V1 pairs at 4.50 Å that are parallel in this order have a mean cosine of −0.96.", "In a classical Monte Carlo (UppASD) the cooled state orders at 857 K, against 1090 K in mean field. Since that state isn't the collinear order that was calculated, neither of its temperatures is given as a value. Couplings from small turns may not hold so far from the calculated order, so they suggest only that turning some spins would lower it.", "The response is on a k-mesh of 972 points, with a smearing of 0.1 eV.", "A metal's distant couplings converge slowly. In our test on 142 metals of up to 16 atoms, by the force theorem, a k-mesh 1.5 times as fine, with the couplings faded out by 36 Å, changed the mean-field temperature by a median 1%. It changed those stiffnesses and magnon speeds that we would give as values by a median 3%, and one in ten by over 14%, and it reversed the order's stability against small turns in 9 of the metals."]}, "run_times": {"this_property": ["r²SCAN single point (6 atoms, 144 k-points, spin-polarised, light settings): 11 s on 4 vCPUs (AMD EPYC).", "r²SCAN single point with exchange couplings (6 atoms, 972 k-points, spin-polarised): 7.7 min on 16 vCPUs (Intel Xeon).", "UppASD, classical Heisenberg Monte Carlo temperature scan with the model's ground state (4 spins and 5,023 couplings per cell, supercells of some thousands of spins): 22 min on 4 vCPUs (AMD EPYC).", "Together these used 3.5 vCPU-hours."]}}